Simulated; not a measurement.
{"material": "amorphous Hf₀.₇Al₀.₃O₁.₃₅N₀.₃₄ on GaN", "family": "amorphous insulators on GaN and silicon carbide", "design": {"channel": "GaN", "host": "Hf", "guest": "Al", "share": 0.3, "nitrogen": 0.2}, "what": "one periodic stack of amorphous Hf₀.₇Al₀.₃O₁.₃₅N₀.₃₄ and GaN(0001), with two interfaces", "formula": "Al13Ga120Hf30H18N137O63", "method": "Quenched from the melt with the learned potential PET-MAD, and partly relaxed in r²SCAN with the channel's inner planes held. The barriers use this stack's line-up, HSE06 edges for the channel, and dielectric-dependent PBE0 edges for the vibrating glass. The channel is two mirrored halves, whose backs are capped with hydrogen and face each other across a gap.", "check_against_measurements": {"summary": "Barriers for holes were compared with 18 photoemission values from three groups, mostly of simple oxides on GaN. A change of insulator within one group's values was 0.63 eV off, against 1.03 eV for predicting no change, but among the metal oxides alone it was hardly better than predicting no change. Barriers for electrons failed the same check (1.6 eV off, no better than no change), and oxynitrides, the interface's own dipole and the other properties are unchecked.", "properties": {"barrier for holes": {"bar": "missed, with an error in a change of 0.63 eV, where 0.5 was allowed and predicting no change gives 1.03", "least_change_taken_as_resolved": "0.65 eV"}}, "failed": {"barrier for electrons": "an error in a change of 1.63 eV, against a bar of 0.50 and 1.60 for predicting no change"}}, "known_limit": "Against 12 measured cases on GaN and SiC, ten of this method's conduction edges were within about 0.8 eV, as often high as low. MgO's was about 3 eV too low, and that of an oxide of Al and Ti 1.5 eV too high. So a change in the barrier for electrons between insulators was no better than predicting none.", "caveats": ["By our own rule, a cell is partly crystallised if its cations' strongest Bragg peak is over half a perfect crystal's. Glassy ones have 0.15 to 0.4 of it, and some lie between.", "The hybrid's gaps of these glasses can miss those of real films by about 2 eV either way. Silica's is 9.9 eV against a measured 8.9 (Afanas'ev and Stesmans, 2000), and MgO's barriers on GaN are 2.3 eV for holes and 0.1 for electrons, against a measured 1.2 and 2.8 (Supardan and colleagues, 2019)."], "against_photoemission": "This very pair wasn't compared. In the check's HfO₂ on GaN, the barrier for holes is 0.31 eV above the median of 2 series of measurements (whose values span 1.3 eV). Nitrogen moves the valence edge, and this design may miss by another amount.", "quench_ps": 13.8, "partly_crystallised": false, "strongest_bragg_peak_of_the_cations": 0.238, "barriers_ev": {"electrons": 1.769, "holes": -0.026}, "r2scan_gap_at_one_k_point_ev": 1.505, "largest_force_left_ev_angstrom": 0.108, "structure_from_learned_potential": {"lattice_angstrom": [[9.567, 5.524, 0.0], [-9.567, 5.524, 0.0], [0.0, 0.0, 44.845]], "sites_fractional": [["Ga", 0.9972, 0.4984, 0.6242], ["Ga", 0.1647, 0.8371, 0.624], ["Ga", 0.9951, 0.9983, 0.6249], ["Ga", 0.1657, 0.3276, 0.6265], ["Ga", 0.3283, 0.6636, 0.623], ["Ga", 0.33, 0.167, 0.6268], ["Ga", 0.5006, 0.5002, 0.6227], ["Ga", 0.6636, 0.8345, 0.6243], ["Ga", 0.499, 0.0048, 0.6247], ["Ga", 0.6672, 0.3371, 0.6263], ["Ga", 0.8333, 0.6656, 0.6251], ["Ga", 0.8299, 0.1662, 0.6242], ["N", 0.1642, 0.6679, 0.6113], ["N", 0.3325, 0.0025, 0.6106], ["N", 0.1626, 0.1632, 0.6115], ["N", 0.3306, 0.497, 0.6108], ["N", 0.4956, 0.8337, 0.6116], ["N", 0.4988, 0.3326, 0.6109], ["N", 0.6677, 0.6694, 0.6112], ["N", 0.8295, 0.9991, 0.6107], ["N", 0.6658, 0.1702, 0.6107], ["N", 0.833, 0.5001, 0.6106], ["N", 0.9965, 0.8333, 0.6106], ["N", 0.0001, 0.3316, 0.6116], ["Ga", 0.166, 0.667, 0.5673], ["Ga", 0.3335, 0.001, 0.5675], ["Ga", 0.1666, 0.1663, 0.5678], ["Ga", 0.3325, 0.4987, 0.5672], ["Ga", 0.4997, 0.834, 0.5674], ["Ga", 0.4999, 0.3323, 0.5676], ["Ga", 0.6675, 0.6672, 0.5673], ["Ga", 0.8333, 0.0001, 0.5673], ["Ga", 0.6666, 0.1676, 0.5675], ["Ga", 0.8328, 0.4996, 0.5674], ["Ga", 0.9994, 0.8334, 0.5673], ["Ga", 0.0004, 0.3329, 0.5677], ["N", 0.0, 0.5, 0.5535], ["N", 0.1667, 0.8333, 0.5535], ["N", 0.0, 0.0, 0.5535], ["N", 0.1667, 0.3333, 0.5535], ["N", 0.3333, 0.6667, 0.5535], ["N", 0.3333, 0.1667, 0.5535], ["N", 0.5, 0.5, 0.5535], ["N", 0.6667, 0.8333, 0.5535], ["N", 0.5, 0.0, 0.5535], ["N", 0.6667, 0.3333, 0.5535], ["N", 0.8333, 0.6667, 0.5535], ["N", 0.8333, 0.1667, 0.5535], ["Ga", 0.0, 0.5, 0.5098], ["Ga", 0.1667, 0.8333, 0.5098], ["Ga", 0.0, 0.0, 0.5098], ["Ga", 0.1667, 0.3333, 0.5098], ["Ga", 0.3333, 0.6667, 0.5098], ["Ga", 0.3333, 0.1667, 0.5098], ["Ga", 0.5, 0.5, 0.5098], ["Ga", 0.6667, 0.8333, 0.5098], ["Ga", 0.5, 0.0, 0.5098], ["Ga", 0.6667, 0.3333, 0.5098], ["Ga", 0.8333, 0.6667, 0.5098], ["Ga", 0.8333, 0.1667, 0.5098], ["N", 0.1667, 0.6667, 0.4956], ["N", 0.3333, 1.0, 0.4956], ["N", 0.1667, 0.1667, 0.4956], ["N", 0.3333, 0.5, 0.4956], ["N", 0.5, 0.8333, 0.4956], ["N", 0.5, 0.3333, 0.4956], ["N", 0.6667, 0.6667, 0.4956], ["N", 0.8333, 1.0, 0.4956], ["N", 0.6667, 0.1667, 0.4956], ["N", 0.8333, 0.5, 0.4956], ["N", 0.0, 0.8333, 0.4956], ["N", 1.0, 0.3333, 0.4956], ["Ga", 0.1667, 0.6667, 0.4519], ["Ga", 0.3333, 1.0, 0.4519], ["Ga", 0.1667, 0.1667, 0.4519], ["Ga", 0.3333, 0.5, 0.4519], ["Ga", 0.5, 0.8333, 0.4519], ["Ga", 0.5, 0.3333, 0.4519], ["Ga", 0.6667, 0.6667, 0.4519], ["Ga", 0.8333, 1.0, 0.4519], ["Ga", 0.6667, 0.1667, 0.4519], ["Ga", 0.8333, 0.5, 0.4519], ["Ga", 0.0, 0.8333, 0.4519], ["Ga", 1.0, 0.3333, 0.4519], ["N", 0.0, 0.5, 0.4376], ["N", 0.1667, 0.8333, 0.4376], ["N", 0.0, 0.0, 0.4376], ["N", 0.1667, 0.3333, 0.4376], ["N", 0.3333, 0.6667, 0.4376], ["N", 0.3333, 0.1667, 0.4376], ["N", 0.5, 0.5, 0.4376], ["N", 0.6667, 0.8333, 0.4376], ["N", 0.5, 0.0, 0.4376], ["N", 0.6667, 0.3333, 0.4376], ["N", 0.8333, 0.6667, 0.4376], ["N", 0.8333, 0.1667, 0.4376], ["Ga", 0.0, 0.5, 0.394], ["Ga", 0.1667, 0.8333, 0.394], ["Ga", 0.0, 0.0, 0.394], ["Ga", 0.1667, 0.3333, 0.394], ["Ga", 0.3333, 0.6667, 0.394], ["Ga", 0.3333, 0.1667, 0.394], ["Ga", 0.5, 0.5, 0.394], ["Ga", 0.6667, 0.8333, 0.394], ["Ga", 0.5, 0.0, 0.394], ["Ga", 0.6667, 0.3333, 0.394], ["Ga", 0.8333, 0.6667, 0.394], ["Ga", 0.8333, 0.1667, 0.394], ["N", 0.1667, 0.6667, 0.3797], ["N", 0.3333, 1.0, 0.3797], ["N", 0.1667, 0.1667, 0.3797], ["N", 0.3333, 0.5, 0.3797], ["N", 0.5, 0.8333, 0.3797], ["N", 0.5, 0.3333, 0.3797], ["N", 0.6667, 0.6667, 0.3797], ["N", 0.8333, 1.0, 0.3797], ["N", 0.6667, 0.1667, 0.3797], ["N", 0.8333, 0.5, 0.3797], ["N", 0.0, 0.8333, 0.3797], ["N", 1.0, 0.3333, 0.3797], ["H", 0.3333, 1.0, 0.357], ["H", 0.1667, 0.1667, 0.357], ["H", 0.3333, 0.5, 0.357], ["H", 0.5, 0.8333, 0.357], ["H", 0.6667, 0.6667, 0.357], ["H", 0.6667, 0.1667, 0.357], ["H", 0.8333, 0.5, 0.357], ["H", 0.0, 0.8333, 0.357], ["H", 1.0, 0.3333, 0.357], ["Ga", 0.0071, 0.5023, 0.0022], ["Ga", 0.1599, 0.8259, 0.999], ["Ga", 0.0051, 0.001, 0.0001], ["Ga", 0.1696, 0.328, 0.0009], ["Ga", 0.3359, 0.6681, 0.9974], ["Ga", 0.3345, 0.1602, 0.9957], ["Ga", 0.5, 0.4998, 0.0019], ["Ga", 0.6694, 0.8367, 0.9988], ["Ga", 0.5033, 0.0039, 0.9986], ["Ga", 0.6708, 0.3328, 0.0003], ["Ga", 0.8294, 0.6653, 0.0037], ["Ga", 0.8373, 0.1688, 0.0011], ["N", 0.1725, 0.6682, 0.0145], ["N", 0.3323, 0.9948, 0.0127], ["N", 0.1732, 0.1637, 0.0146], ["N", 0.3329, 0.5016, 0.014], ["N", 0.5013, 0.835, 0.0125], ["N", 0.5006, 0.3298, 0.0126], ["N", 0.6627, 0.6692, 0.0154], ["N", 0.8357, 0.0011, 0.014], ["N", 0.6691, 0.1659, 0.0144], ["N", 0.8358, 0.4992, 0.0148], ["N", 0.9993, 0.8323, 0.0155], ["N", 0.0039, 0.3322, 0.0148], ["Ga", 0.1684, 0.6678, 0.0579], ["Ga", 0.3331, 0.9996, 0.0568], ["Ga", 0.1681, 0.1659, 0.0577], ["Ga", 0.3329, 0.5008, 0.0577], ["Ga", 0.5, 0.8335, 0.057], ["Ga", 0.4991, 0.3316, 0.0572], ["Ga", 0.6658, 0.6677, 0.0586], ["Ga", 0.8337, 0.9998, 0.0578], ["Ga", 0.6666, 0.166, 0.0581], ["Ga", 0.8335, 0.4994, 0.0584], ["Ga", 0.001, 0.8341, 0.0584], ["Ga", 0.0007, 0.3328, 0.0584], ["N", 0.0, 0.5, 0.0722], ["N", 0.1667, 0.8333, 0.0722], ["N", 0.0, 0.0, 0.0722], ["N", 0.1667, 0.3333, 0.0722], ["N", 0.3333, 0.6667, 0.0722], ["N", 0.3333, 0.1667, 0.0722], ["N", 0.5, 0.5, 0.0722], ["N", 0.6667, 0.8333, 0.0722], ["N", 0.5, 0.0, 0.0722], ["N", 0.6667, 0.3333, 0.0722], ["N", 0.8333, 0.6667, 0.0722], ["N", 0.8333, 0.1667, 0.0722], ["Ga", 0.0, 0.5, 0.1158], ["Ga", 0.1667, 0.8333, 0.1158], ["Ga", 0.0, 0.0, 0.1158], ["Ga", 0.1667, 0.3333, 0.1158], ["Ga", 0.3333, 0.6667, 0.1158], ["Ga", 0.3333, 0.1667, 0.1158], ["Ga", 0.5, 0.5, 0.1158], ["Ga", 0.6667, 0.8333, 0.1158], ["Ga", 0.5, 0.0, 0.1158], ["Ga", 0.6667, 0.3333, 0.1158], ["Ga", 0.8333, 0.6667, 0.1158], ["Ga", 0.8333, 0.1667, 0.1158], ["N", 0.1667, 0.6667, 0.1301], ["N", 0.3333, 1.0, 0.1301], ["N", 0.1667, 0.1667, 0.1301], ["N", 0.3333, 0.5, 0.1301], ["N", 0.5, 0.8333, 0.1301], ["N", 0.5, 0.3333, 0.1301], ["N", 0.6667, 0.6667, 0.1301], ["N", 0.8333, 1.0, 0.1301], ["N", 0.6667, 0.1667, 0.1301], ["N", 0.8333, 0.5, 0.1301], ["N", 0.0, 0.8333, 0.1301], ["N", 1.0, 0.3333, 0.1301], ["Ga", 0.1667, 0.6667, 0.1737], ["Ga", 0.3333, 1.0, 0.1737], ["Ga", 0.1667, 0.1667, 0.1737], ["Ga", 0.3333, 0.5, 0.1737], ["Ga", 0.5, 0.8333, 0.1737], ["Ga", 0.5, 0.3333, 0.1737], ["Ga", 0.6667, 0.6667, 0.1737], ["Ga", 0.8333, 1.0, 0.1737], ["Ga", 0.6667, 0.1667, 0.1737], ["Ga", 0.8333, 0.5, 0.1737], ["Ga", 0.0, 0.8333, 0.1737], ["Ga", 1.0, 0.3333, 0.1737], ["N", 0.0, 0.5, 0.188], ["N", 0.1667, 0.8333, 0.188], ["N", 0.0, 0.0, 0.188], ["N", 0.1667, 0.3333, 0.188], ["N", 0.3333, 0.6667, 0.188], ["N", 0.3333, 0.1667, 0.188], ["N", 0.5, 0.5, 0.188], ["N", 0.6667, 0.8333, 0.188], ["N", 0.5, 0.0, 0.188], ["N", 0.6667, 0.3333, 0.188], ["N", 0.8333, 0.6667, 0.188], ["N", 0.8333, 0.1667, 0.188], ["Ga", 0.0, 0.5, 0.2317], ["Ga", 0.1667, 0.8333, 0.2317], ["Ga", 0.0, 0.0, 0.2317], ["Ga", 0.1667, 0.3333, 0.2317], ["Ga", 0.3333, 0.6667, 0.2317], ["Ga", 0.3333, 0.1667, 0.2317], ["Ga", 0.5, 0.5, 0.2317], ["Ga", 0.6667, 0.8333, 0.2317], ["Ga", 0.5, 0.0, 0.2317], ["Ga", 0.6667, 0.3333, 0.2317], ["Ga", 0.8333, 0.6667, 0.2317], ["Ga", 0.8333, 0.1667, 0.2317], ["N", 0.1667, 0.6667, 0.2459], ["N", 0.3333, 1.0, 0.2459], ["N", 0.1667, 0.1667, 0.2459], ["N", 0.3333, 0.5, 0.2459], ["N", 0.5, 0.8333, 0.2459], ["N", 0.5, 0.3333, 0.2459], ["N", 0.6667, 0.6667, 0.2459], ["N", 0.8333, 1.0, 0.2459], ["N", 0.6667, 0.1667, 0.2459], ["N", 0.8333, 0.5, 0.2459], ["N", 0.0, 0.8333, 0.2459], ["N", 1.0, 0.3333, 0.2459], ["H", 0.3333, 1.0, 0.2687], ["H", 0.1667, 0.1667, 0.2687], ["H", 0.3333, 0.5, 0.2687], ["H", 0.5, 0.8333, 0.2687], ["H", 0.6667, 0.6667, 0.2687], ["H", 0.6667, 0.1667, 0.2687], ["H", 0.8333, 0.5, 0.2687], ["H", 0.0, 0.8333, 0.2687], ["H", 1.0, 0.3333, 0.2687], ["O", 0.6632, 0.8344, 0.7645], ["N", 0.0003, 0.9998, 0.9575], ["O", 0.3485, 0.897, 0.7237], ["N", 0.3361, 0.1884, 0.6686], ["Hf", 0.4953, 0.2077, 0.8197], ["O", 0.0746, 0.901, 0.8475], ["Hf", 0.8582, 0.5145, 0.695], ["Hf", 0.6623, 0.1814, 0.6917], ["O", 0.4971, 0.0305, 0.6659], ["O", 0.3987, 0.7295, 0.7785], ["O", 0.5222, 0.0271, 0.956], ["O", 0.8404, 0.3305, 0.7142], ["O", 0.2459, 0.4082, 0.8578], ["O", 0.705, 0.3556, 0.8], ["Hf", 0.5162, 0.6431, 0.7973], ["O", 0.0448, 0.4597, 0.8294], ["Hf", 0.1898, 0.2058, 0.7089], ["Hf", 0.8585, 0.3052, 0.8062], ["N", 0.6706, 0.3553, 0.6687], ["O", 0.8423, 0.9788, 0.8492], ["O", 0.3973, 0.1552, 0.89], ["O", 0.9742, 0.1628, 0.7155], ["O", 0.9472, 0.2699, 0.8851], ["Al", 0.861, 0.3462, 0.9462], ["Hf", 0.3307, 0.4776, 0.9338], ["O", 0.4851, 0.9935, 0.7797], ["O", 0.0816, 0.6748, 0.884], ["Hf", 0.4968, 0.8613, 0.9318], ["Al", 0.905, 0.5939, 0.895], ["Hf", 0.5855, 0.7158, 0.8667], ["O", 0.8055, 0.8232, 0.7119], ["O", 0.519, 0.544, 0.835], ["O", 0.4176, 0.2338, 0.7798], ["Hf", 0.3256, 0.0139, 0.69], ["O", 0.4096, 0.3646, 0.7134], ["O", 0.808, 0.6772, 0.9635], ["Hf", 0.7614, 0.0611, 0.878], ["N", 0.4292, 0.0272, 0.8411], ["O", 0.5166, 0.1988, 0.7164], ["Al", 0.9728, 0.3102, 0.7326], ["Hf", 0.9497, 0.8993, 0.8818], ["O", 0.8585, 0.1844, 0.9573], ["N", 0.8627, 0.7202, 0.91], ["O", 0.9711, 0.996, 0.7934], ["N", 0.1176, 0.7959, 0.9568], ["O", 0.0074, 0.3838, 0.7682], ["O", 0.6966, 0.3214, 0.9593], ["O", 0.5741, 0.36, 0.8498], ["Al", 0.1759, 0.1506, 0.937], ["O", 0.6618, 0.0146, 0.7165], ["O", 0.8796, 0.0182, 0.9066], ["N", 0.5673, 0.8155, 0.8263], ["O", 0.7205, 0.515, 0.727], ["Hf", 0.3928, 0.3406, 0.8725], ["N", 0.3417, 0.6725, 0.953], ["Al", 0.0625, 0.6183, 0.8443], ["O", 0.2328, 0.7526, 0.8363], ["Hf", 0.9821, 0.8211, 0.8027], ["Hf", 0.2644, 0.9434, 0.8724], ["N", 0.3242, 0.87, 0.9116], ["O", 0.3136, 0.6262, 0.6656], ["O", 0.017, 0.4908, 0.9611], ["Hf", 0.5079, 0.8874, 0.7473], ["O", 0.7685, 0.2153, 0.846], ["O", 0.5465, 0.5363, 0.7626], ["O", 0.1636, 0.3334, 0.6683], ["Hf", 0.1832, 0.1589, 0.7932], ["O", 0.9428, 0.6365, 0.8201], ["Hf", 0.222, 0.5551, 0.7595], ["N", 0.1608, 0.0054, 0.7154], ["O", 0.4243, 0.6811, 0.7247], ["N", 0.1278, 0.973, 0.907], ["N", 0.4948, 0.5633, 0.9002], ["N", 0.2386, 0.2858, 0.9064], ["O", 0.155, 0.681, 0.7652], ["O", 0.1869, 0.9628, 0.7865], ["O", 0.0764, 0.2398, 0.8112], ["O", 0.1985, 0.2385, 0.7519], ["Hf", 0.7766, 0.9478, 0.8051], ["O", 0.5993, 0.3936, 0.9121], ["Al", 0.4971, 0.3454, 0.6804], ["Hf", 0.526, 0.3566, 0.7468], ["O", 0.7835, 0.1175, 0.7894], ["Al", 0.8528, 0.0229, 0.9458], ["Al", 0.8186, 0.329, 0.8801], ["O", 0.1968, 0.3107, 0.9607], ["Hf", 0.8137, 0.9981, 0.6934], ["N", 0.5951, 0.8761, 0.8924], ["Al", 0.2423, 0.9525, 0.9356], ["Hf", 0.7277, 0.5479, 0.832], ["Hf", 0.9904, 0.8379, 0.6936], ["Al", 0.1723, 0.4072, 0.824], ["O", 0.1657, 0.8731, 0.6643], ["O", 0.7953, 0.1356, 0.665], ["N", 0.7542, 0.7108, 0.7997], ["Hf", 0.654, 0.5747, 0.9291], ["O", 0.5023, 0.5132, 0.9604], ["O", 0.8579, 0.6644, 0.6661], ["O", 0.7629, 0.7097, 0.86], ["N", 0.9571, 0.7762, 0.7568], ["O", 0.9632, 0.9832, 0.6663], ["O", 0.8863, 0.4447, 0.9134], ["Hf", 0.1659, 0.6563, 0.9305], ["Al", 0.9633, 0.8152, 0.9453], ["Hf", 0.163, 0.8512, 0.7494], ["O", 0.2948, 0.4913, 0.7951], ["O", 0.0267, 0.6888, 0.7096], ["Hf", 0.4158, 0.8691, 0.8166], ["O", 0.8371, 0.4867, 0.8628], ["N", 0.3311, 0.1335, 0.9525], ["Hf", 0.5285, 0.1974, 0.9264], ["O", 0.1835, 0.5024, 0.9093], ["O", 0.6385, 0.8275, 0.6667], ["O", 0.0078, 0.4922, 0.6658], ["O", 0.1394, 0.4531, 0.7184], ["O", 0.5119, 0.5074, 0.6651], ["Al", 0.1273, 0.3465, 0.8885], ["Hf", 0.7545, 0.7041, 0.752], ["Hf", 0.4878, 0.6575, 0.6862], ["O", 0.6846, 0.1836, 0.9022], ["O", 0.3153, 0.2186, 0.8322], ["O", 0.6823, 0.881, 0.9567], ["Al", 0.1503, 0.4795, 0.6799]]}, "structure_after_r2scan": {"lattice_angstrom": [[9.567, 5.524, 0.0], [-9.567, 5.524, 0.0], [0.0, 0.0, 44.845]], "sites_fractional": [["Ga", 0.9959, 0.4994, 0.6251], ["Ga", 0.1652, 0.8381, 0.6242], ["Ga", 0.9931, 0.9996, 0.625], ["Ga", 0.1638, 0.3281, 0.626], ["Ga", 0.3288, 0.6628, 0.6245], ["Ga", 0.3287, 0.1697, 0.6274], ["Ga", 0.5016, 0.5002, 0.6218], ["Ga", 0.6607, 0.8311, 0.627], ["Ga", 0.4982, 0.0058, 0.6256], ["Ga", 0.6671, 0.3375, 0.6265], ["Ga", 0.8317, 0.6658, 0.6248], ["Ga", 0.8278, 0.1656, 0.6255], ["N", 0.1649, 0.6683, 0.6119], ["N", 0.3325, 0.0044, 0.611], ["N", 0.1609, 0.1637, 0.6113], ["N", 0.33, 0.497, 0.6107], ["N", 0.4952, 0.8338, 0.6128], ["N", 0.4982, 0.3315, 0.6105], ["N", 0.668, 0.6715, 0.6107], ["N", 0.8252, 0.9975, 0.6116], ["N", 0.665, 0.1696, 0.611], ["N", 0.8331, 0.5011, 0.6105], ["N", 0.9966, 0.8349, 0.6108], ["N", 0.9975, 0.3316, 0.6118], ["Ga", 0.1662, 0.667, 0.5678], ["Ga", 0.3338, 0.0015, 0.5679], ["Ga", 0.1665, 0.1664, 0.5679], ["Ga", 0.3323, 0.499, 0.5673], ["Ga", 0.4999, 0.834, 0.5682], ["Ga", 0.4998, 0.3318, 0.5676], ["Ga", 0.6678, 0.6683, 0.5674], ["Ga", 0.832, 0.9995, 0.568], ["Ga", 0.6665, 0.1675, 0.5679], ["Ga", 0.8329, 0.4997, 0.5675], ["Ga", 0.9994, 0.8337, 0.5676], ["Ga", 0.9996, 0.3327, 0.5681], ["N", 0.0, 0.5, 0.5535], ["N", 0.1667, 0.8333, 0.5535], ["N", 0.0, 0.0, 0.5535], ["N", 0.1667, 0.3333, 0.5535], ["N", 0.3333, 0.6667, 0.5535], ["N", 0.3333, 0.1667, 0.5535], ["N", 0.5, 0.5, 0.5535], ["N", 0.6667, 0.8333, 0.5535], ["N", 0.5, 0.0, 0.5535], ["N", 0.6667, 0.3333, 0.5535], ["N", 0.8333, 0.6667, 0.5535], ["N", 0.8333, 0.1667, 0.5535], ["Ga", 0.0, 0.5, 0.5098], ["Ga", 0.1667, 0.8333, 0.5098], ["Ga", 0.0, 0.0, 0.5098], ["Ga", 0.1667, 0.3333, 0.5098], ["Ga", 0.3333, 0.6667, 0.5098], ["Ga", 0.3333, 0.1667, 0.5098], ["Ga", 0.5, 0.5, 0.5098], ["Ga", 0.6667, 0.8333, 0.5098], ["Ga", 0.5, 0.0, 0.5098], ["Ga", 0.6667, 0.3333, 0.5098], ["Ga", 0.8333, 0.6667, 0.5098], ["Ga", 0.8333, 0.1667, 0.5098], ["N", 0.1667, 0.6667, 0.4956], ["N", 0.3333, 1.0, 0.4956], ["N", 0.1667, 0.1667, 0.4956], ["N", 0.3333, 0.5, 0.4956], ["N", 0.5, 0.8333, 0.4956], ["N", 0.5, 0.3333, 0.4956], ["N", 0.6667, 0.6667, 0.4956], ["N", 0.8333, 1.0, 0.4956], ["N", 0.6667, 0.1667, 0.4956], ["N", 0.8333, 0.5, 0.4956], ["N", 0.0, 0.8333, 0.4956], ["N", 1.0, 0.3333, 0.4956], ["Ga", 0.1667, 0.6667, 0.4519], ["Ga", 0.3333, 1.0, 0.4519], ["Ga", 0.1667, 0.1667, 0.4519], ["Ga", 0.3333, 0.5, 0.4519], ["Ga", 0.5, 0.8333, 0.4519], ["Ga", 0.5, 0.3333, 0.4519], ["Ga", 0.6667, 0.6667, 0.4519], ["Ga", 0.8333, 1.0, 0.4519], ["Ga", 0.6667, 0.1667, 0.4519], ["Ga", 0.8333, 0.5, 0.4519], ["Ga", 0.0, 0.8333, 0.4519], ["Ga", 1.0, 0.3333, 0.4519], ["N", 0.0, 0.5, 0.4376], ["N", 0.1667, 0.8333, 0.4376], ["N", 0.0, 0.0, 0.4376], ["N", 0.1667, 0.3333, 0.4376], ["N", 0.3333, 0.6667, 0.4376], ["N", 0.3333, 0.1667, 0.4376], ["N", 0.5, 0.5, 0.4376], ["N", 0.6667, 0.8333, 0.4376], ["N", 0.5, 0.0, 0.4376], ["N", 0.6667, 0.3333, 0.4376], ["N", 0.8333, 0.6667, 0.4376], ["N", 0.8333, 0.1667, 0.4376], ["Ga", 0.0, 0.5, 0.394], ["Ga", 0.1667, 0.8333, 0.394], ["Ga", 0.0, 0.0, 0.394], ["Ga", 0.1667, 0.3333, 0.394], ["Ga", 0.3333, 0.6667, 0.394], ["Ga", 0.3333, 0.1667, 0.394], ["Ga", 0.5, 0.5, 0.394], ["Ga", 0.6667, 0.8333, 0.394], ["Ga", 0.5, 0.0, 0.394], ["Ga", 0.6667, 0.3333, 0.394], ["Ga", 0.8333, 0.6667, 0.394], ["Ga", 0.8333, 0.1667, 0.394], ["N", 0.1667, 0.6667, 0.3797], ["N", 0.3333, 1.0, 0.3797], ["N", 0.1667, 0.1667, 0.3797], ["N", 0.3333, 0.5, 0.3797], ["N", 0.5, 0.8333, 0.3797], ["N", 0.5, 0.3333, 0.3797], ["N", 0.6667, 0.6667, 0.3797], ["N", 0.8333, 1.0, 0.3797], ["N", 0.6667, 0.1667, 0.3797], ["N", 0.8333, 0.5, 0.3797], ["N", 0.0, 0.8333, 0.3797], ["N", 1.0, 0.3333, 0.3797], ["H", 0.3333, 1.0, 0.357], ["H", 0.1667, 0.1667, 0.357], ["H", 0.3333, 0.5, 0.357], ["H", 0.5, 0.8333, 0.357], ["H", 0.6667, 0.6667, 0.357], ["H", 0.6667, 0.1667, 0.357], ["H", 0.8333, 0.5, 0.357], ["H", 0.0, 0.8333, 0.357], ["H", 1.0, 0.3333, 0.357], ["Ga", 0.0081, 0.5024, 0.0023], ["Ga", 0.161, 0.8261, 0.9992], ["Ga", 0.006, 0.0013, 0.0004], ["Ga", 0.1709, 0.3281, 0.0009], ["Ga", 0.3367, 0.668, 0.9974], ["Ga", 0.3352, 0.1601, 0.996], ["Ga", 0.5014, 0.5008, 0.0019], ["Ga", 0.6706, 0.8369, 0.9991], ["Ga", 0.5045, 0.004, 0.9989], ["Ga", 0.6727, 0.333, 0.0007], ["Ga", 0.8311, 0.6667, 0.0036], ["Ga", 0.8378, 0.1683, 0.0012], ["N", 0.1735, 0.668, 0.0147], ["N", 0.3337, 0.9951, 0.0131], ["N", 0.1742, 0.1642, 0.0149], ["N", 0.334, 0.5017, 0.0141], ["N", 0.5025, 0.835, 0.0128], ["N", 0.5023, 0.3308, 0.0127], ["N", 0.6642, 0.6697, 0.0156], ["N", 0.8366, 0.0014, 0.0144], ["N", 0.6702, 0.1657, 0.0149], ["N", 0.8375, 0.5006, 0.0149], ["N", 0.0007, 0.8329, 0.0157], ["N", 0.0049, 0.332, 0.015], ["Ga", 0.1686, 0.6679, 0.0578], ["Ga", 0.3332, 0.9996, 0.0568], ["Ga", 0.1682, 0.166, 0.0577], ["Ga", 0.3329, 0.5009, 0.0576], ["Ga", 0.5, 0.8335, 0.0568], ["Ga", 0.4992, 0.3317, 0.0571], ["Ga", 0.6659, 0.6678, 0.0585], ["Ga", 0.8337, 0.9999, 0.0578], ["Ga", 0.6667, 0.1658, 0.0581], ["Ga", 0.8337, 0.4998, 0.0583], ["Ga", 0.001, 0.8342, 0.0583], ["Ga", 0.0008, 0.3328, 0.0582], ["N", 0.0, 0.5, 0.0722], ["N", 0.1667, 0.8333, 0.0722], ["N", 0.0, 0.0, 0.0722], ["N", 0.1667, 0.3333, 0.0722], ["N", 0.3333, 0.6667, 0.0722], ["N", 0.3333, 0.1667, 0.0722], ["N", 0.5, 0.5, 0.0722], ["N", 0.6667, 0.8333, 0.0722], ["N", 0.5, 0.0, 0.0722], ["N", 0.6667, 0.3333, 0.0722], ["N", 0.8333, 0.6667, 0.0722], ["N", 0.8333, 0.1667, 0.0722], ["Ga", 0.0, 0.5, 0.1158], ["Ga", 0.1667, 0.8333, 0.1158], ["Ga", 0.0, 0.0, 0.1158], ["Ga", 0.1667, 0.3333, 0.1158], ["Ga", 0.3333, 0.6667, 0.1158], ["Ga", 0.3333, 0.1667, 0.1158], ["Ga", 0.5, 0.5, 0.1158], ["Ga", 0.6667, 0.8333, 0.1158], ["Ga", 0.5, 0.0, 0.1158], ["Ga", 0.6667, 0.3333, 0.1158], ["Ga", 0.8333, 0.6667, 0.1158], ["Ga", 0.8333, 0.1667, 0.1158], ["N", 0.1667, 0.6667, 0.1301], ["N", 0.3333, 1.0, 0.1301], ["N", 0.1667, 0.1667, 0.1301], ["N", 0.3333, 0.5, 0.1301], ["N", 0.5, 0.8333, 0.1301], ["N", 0.5, 0.3333, 0.1301], ["N", 0.6667, 0.6667, 0.1301], ["N", 0.8333, 1.0, 0.1301], ["N", 0.6667, 0.1667, 0.1301], ["N", 0.8333, 0.5, 0.1301], ["N", 0.0, 0.8333, 0.1301], ["N", 1.0, 0.3333, 0.1301], ["Ga", 0.1667, 0.6667, 0.1737], ["Ga", 0.3333, 1.0, 0.1737], ["Ga", 0.1667, 0.1667, 0.1737], ["Ga", 0.3333, 0.5, 0.1737], ["Ga", 0.5, 0.8333, 0.1737], ["Ga", 0.5, 0.3333, 0.1737], ["Ga", 0.6667, 0.6667, 0.1737], ["Ga", 0.8333, 1.0, 0.1737], ["Ga", 0.6667, 0.1667, 0.1737], ["Ga", 0.8333, 0.5, 0.1737], ["Ga", 0.0, 0.8333, 0.1737], ["Ga", 1.0, 0.3333, 0.1737], ["N", 0.0, 0.5, 0.188], ["N", 0.1667, 0.8333, 0.188], ["N", 0.0, 0.0, 0.188], ["N", 0.1667, 0.3333, 0.188], ["N", 0.3333, 0.6667, 0.188], ["N", 0.3333, 0.1667, 0.188], ["N", 0.5, 0.5, 0.188], ["N", 0.6667, 0.8333, 0.188], ["N", 0.5, 0.0, 0.188], ["N", 0.6667, 0.3333, 0.188], ["N", 0.8333, 0.6667, 0.188], ["N", 0.8333, 0.1667, 0.188], ["Ga", 0.0, 0.5, 0.2317], ["Ga", 0.1667, 0.8333, 0.2317], ["Ga", 0.0, 0.0, 0.2317], ["Ga", 0.1667, 0.3333, 0.2317], ["Ga", 0.3333, 0.6667, 0.2317], ["Ga", 0.3333, 0.1667, 0.2317], ["Ga", 0.5, 0.5, 0.2317], ["Ga", 0.6667, 0.8333, 0.2317], ["Ga", 0.5, 0.0, 0.2317], ["Ga", 0.6667, 0.3333, 0.2317], ["Ga", 0.8333, 0.6667, 0.2317], ["Ga", 0.8333, 0.1667, 0.2317], ["N", 0.1667, 0.6667, 0.2459], ["N", 0.3333, 1.0, 0.2459], ["N", 0.1667, 0.1667, 0.2459], ["N", 0.3333, 0.5, 0.2459], ["N", 0.5, 0.8333, 0.2459], ["N", 0.5, 0.3333, 0.2459], ["N", 0.6667, 0.6667, 0.2459], ["N", 0.8333, 1.0, 0.2459], ["N", 0.6667, 0.1667, 0.2459], ["N", 0.8333, 0.5, 0.2459], ["N", 0.0, 0.8333, 0.2459], ["N", 1.0, 0.3333, 0.2459], ["H", 0.3333, 1.0, 0.2687], ["H", 0.1667, 0.1667, 0.2687], ["H", 0.3333, 0.5, 0.2687], ["H", 0.5, 0.8333, 0.2687], ["H", 0.6667, 0.6667, 0.2687], ["H", 0.6667, 0.1667, 0.2687], ["H", 0.8333, 0.5, 0.2687], ["H", 0.0, 0.8333, 0.2687], ["H", 1.0, 0.3333, 0.2687], ["O", 0.6664, 0.8397, 0.7648], ["N", 0.002, 0.0006, 0.9582], ["O", 0.3563, 0.9135, 0.7249], ["N", 0.3318, 0.1961, 0.6693], ["Hf", 0.5082, 0.2118, 0.8217], ["O", 0.0813, 0.9036, 0.8489], ["Hf", 0.8495, 0.5171, 0.6958], ["Hf", 0.6605, 0.1845, 0.6929], ["O", 0.4961, 0.0361, 0.6667], ["O", 0.4034, 0.7387, 0.7797], ["O", 0.5236, 0.0253, 0.9569], ["O", 0.8379, 0.3342, 0.7155], ["O", 0.2482, 0.4091, 0.8576], ["O", 0.7159, 0.3686, 0.8037], ["Hf", 0.5228, 0.6521, 0.7984], ["O", 0.0518, 0.4619, 0.8304], ["Hf", 0.1899, 0.2126, 0.7053], ["Hf", 0.866, 0.3151, 0.8069], ["N", 0.6735, 0.3558, 0.6686], ["O", 0.8495, 0.983, 0.8492], ["O", 0.4002, 0.158, 0.8913], ["O", 0.9774, 0.1653, 0.7174], ["O", 0.9498, 0.27, 0.8855], ["Al", 0.8638, 0.3438, 0.9462], ["Hf", 0.3319, 0.4774, 0.9342], ["O", 0.5024, 0.0057, 0.7812], ["O", 0.083, 0.6721, 0.8847], ["Hf", 0.4971, 0.8609, 0.932], ["Al", 0.9055, 0.593, 0.8953], ["Hf", 0.5877, 0.7152, 0.8674], ["O", 0.8182, 0.8339, 0.7137], ["O", 0.521, 0.546, 0.8352], ["O", 0.4259, 0.2346, 0.7823], ["Hf", 0.3246, 0.02, 0.6908], ["O", 0.4068, 0.4066, 0.7082], ["O", 0.8111, 0.6829, 0.9638], ["Hf", 0.7646, 0.0613, 0.8778], ["N", 0.4407, 0.0319, 0.8434], ["O", 0.5055, 0.2206, 0.7142], ["Al", 0.9723, 0.3145, 0.7333], ["Hf", 0.9526, 0.9005, 0.882], ["O", 0.8614, 0.1832, 0.958], ["N", 0.8676, 0.7213, 0.9106], ["O", 0.9813, 0.0002, 0.7946], ["N", 0.1197, 0.7946, 0.9575], ["O", 0.0133, 0.3893, 0.7688], ["O", 0.7018, 0.3183, 0.9604], ["O", 0.5742, 0.362, 0.8519], ["Al", 0.1775, 0.1468, 0.9363], ["O", 0.6659, 0.024, 0.7182], ["O", 0.8821, 0.0191, 0.9069], ["N", 0.5752, 0.8228, 0.8275], ["O", 0.707, 0.5202, 0.7242], ["Hf", 0.392, 0.3438, 0.8726], ["N", 0.3419, 0.6721, 0.9533], ["Al", 0.0724, 0.6236, 0.8451], ["O", 0.2417, 0.759, 0.8378], ["Hf", 0.9821, 0.8198, 0.8039], ["Hf", 0.2705, 0.9499, 0.873], ["N", 0.3272, 0.8711, 0.912], ["O", 0.3145, 0.6166, 0.6666], ["O", 0.02, 0.4891, 0.9616], ["Hf", 0.5096, 0.893, 0.7487], ["O", 0.772, 0.2195, 0.8464], ["O", 0.5453, 0.5388, 0.7639], ["O", 0.1536, 0.3283, 0.6677], ["Hf", 0.1993, 0.1569, 0.7942], ["O", 0.948, 0.6389, 0.8225], ["Hf", 0.2334, 0.5621, 0.7586], ["N", 0.1567, 0.0084, 0.7148], ["O", 0.4147, 0.6756, 0.7262], ["N", 0.1279, 0.9729, 0.9088], ["N", 0.4942, 0.5581, 0.9001], ["N", 0.2383, 0.2847, 0.9064], ["O", 0.1624, 0.6841, 0.7633], ["O", 0.1905, 0.9578, 0.7865], ["O", 0.0983, 0.2463, 0.809], ["O", 0.2521, 0.2538, 0.7493], ["Hf", 0.7856, 0.9539, 0.8047], ["O", 0.6094, 0.3978, 0.9156], ["Al", 0.5025, 0.3505, 0.6812], ["Hf", 0.4778, 0.352, 0.7467], ["O", 0.7968, 0.1276, 0.7906], ["Al", 0.8544, 0.0221, 0.9458], ["Al", 0.8222, 0.3297, 0.8807], ["O", 0.2029, 0.3119, 0.9612], ["Hf", 0.8115, 0.9984, 0.6954], ["N", 0.6016, 0.8757, 0.8933], ["Al", 0.2456, 0.9513, 0.9362], ["Hf", 0.7293, 0.5461, 0.8328], ["Hf", 0.9923, 0.8431, 0.6914], ["Al", 0.18, 0.4109, 0.8233], ["O", 0.1688, 0.8769, 0.6643], ["O", 0.79, 0.1359, 0.6663], ["N", 0.7561, 0.7162, 0.8006], ["Hf", 0.658, 0.5808, 0.9292], ["O", 0.5062, 0.5205, 0.9607], ["O", 0.8576, 0.667, 0.6654], ["O", 0.7655, 0.7111, 0.8609], ["N", 0.9535, 0.7648, 0.7596], ["O", 0.9619, 0.9915, 0.6664], ["O", 0.8931, 0.4463, 0.914], ["Hf", 0.1636, 0.6533, 0.9302], ["Al", 0.9689, 0.8187, 0.9449], ["Hf", 0.1552, 0.8474, 0.7488], ["O", 0.302, 0.5009, 0.7951], ["O", 0.0205, 0.6938, 0.7099], ["Hf", 0.4237, 0.8764, 0.8176], ["O", 0.8327, 0.4839, 0.8641], ["N", 0.3336, 0.1323, 0.9533], ["Hf", 0.5316, 0.1981, 0.9269], ["O", 0.186, 0.5024, 0.9094], ["O", 0.6322, 0.8128, 0.6696], ["O", 0.0072, 0.4953, 0.6665], ["O", 0.1397, 0.4489, 0.7183], ["O", 0.5263, 0.5097, 0.6624], ["Al", 0.1295, 0.3476, 0.8883], ["Hf", 0.7552, 0.7026, 0.7523], ["Hf", 0.4798, 0.6327, 0.689], ["O", 0.69, 0.1846, 0.9034], ["O", 0.3171, 0.2098, 0.8334], ["O", 0.6839, 0.8813, 0.9574], ["Al", 0.1459, 0.4771, 0.6801]]}, "definitions": "The barrier for holes is the channel's valence edge less the insulator's, and that for electrons is the insulator's conduction edge less the channel's. By our own rule, the glass's valence edge passes over one filled level for every 20 anions, which in oxides usually puts it 0.2 to 0.7 eV under the highest, and with nitrogen can put it further. Its conduction edge passes over up to as many empty levels that are spread over fewer than ten atoms.", "run_times": ["r²SCAN and HSE06 on the channel's crystal (4 atoms): 11 s on 16 vCPUs (Intel Xeon).", "melt, quench and vibrations of the glass with PET-MAD, 6 runs (107 atoms): 1,385 to 3,462 s each on 4 vCPUs (AMD EPYC, Intel Xeon).", "r²SCAN relaxation of the glass in the DFT code, 6 runs (107 atoms): 176 to 462 s each on 16 vCPUs (AMD EPYC, Intel Xeon).", "levels of the glass in the DFT code, once with HSE06 and twice with dielectric-dependent PBE0, 6 runs (107 atoms): 370 to 725 s each on 16 vCPUs (AMD EPYC, Intel Xeon).", "melt and quench of the insulator on the channel with PET-MAD, 10 runs (291 atoms): 1,362 to 1,567 s each on 16 vCPUs (AMD EPYC).", "r²SCAN relaxation of the stack in the DFT code, 10 runs (381 atoms): 504 to 1,273 s each on 16 vCPUs (Intel Xeon)."]}